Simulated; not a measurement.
{"material": "amorphous Co₇₃Y₁₉Hf₈", "nominal_atomic_percent": {"Co": 73.0, "Hf": 8.0, "Y": 19.0}, "how_its_cells_were_made": "The learned potential PET-OMat-S 1.0 cooled 4 melts of about 100 atoms (starting temperature 1800 to 2200 K) at 14 to 17 K/ps, with its pressure corrected to DFT's, to 45% of their starting temperature, and then to 300 K in a few ps. VASP, in r²SCAN at one k-point, with collinear spin from a ferromagnetic start, then relaxed each glass's atoms and volume at 0 K. So fast a quench leaves more disorder than a real glass has, and the composition may really crystallise or unmix.", "cell": "Number 2 of 4. One cell's values scatter about the glass's.", "atoms_in_the_cell": {"Co": 73, "Hf": 8, "Y": 19}, "structure": {"method": "A learned potential's quench, relaxed in r²SCAN by VASP.", "cubic_cell_side_angstrom": 11.52, "positions_angstrom": {"Co": [[8.16, 5.88, 11.04], [4.1, 8.51, 3.31], [8.34, 3.74, 6.72], [8.35, 5.22, 8.73], [4.34, 2.45, 10.51], [6.16, 8.45, 2.06], [0.11, 10.51, 3.12], [4.44, 1.43, 1.05], [4.33, 8.28, 0.63], [2.79, 1.38, 8.72], [8.1, 10.37, 4.7], [7.28, 4.04, 3.05], [6.69, 1.84, 7.69], [2.26, 10.9, 3.7], [5.64, 7.86, 8.05], [8.51, 8.34, 1.09], [0.61, 4.68, 2.62], [0.55, 2.05, 8.35], [3.94, 10.43, 5.35], [8.98, 2.2, 2.26], [8.59, 1.59, 11.52], [4.33, 4.76, 9.84], [4.44, 11.0, 3.0], [5.84, 0.41, 4.95], [0.21, 3.82, 9.95], [5.22, 9.73, 10.0], [6.62, 2.33, 1.29], [5.99, 9.58, 4.24], [7.42, 8.21, 5.82], [3.62, 0.05, 10.5], [3.43, 1.21, 4.56], [3.47, 6.41, 4.56], [11.03, 6.74, 5.73], [6.33, 4.27, 7.94], [10.8, 2.25, 6.3], [4.49, 7.36, 10.05], [8.0, 8.25, 3.49], [1.42, 6.58, 6.86], [8.37, 4.02, 0.88], [2.38, 9.36, 1.86], [10.41, 0.07, 7.98], [6.81, 9.77, 0.08], [2.33, 3.73, 9.02], [1.38, 5.6, 4.59], [10.38, 0.47, 1.51], [5.24, 0.69, 9.01], [4.58, 10.49, 0.85], [9.06, 7.08, 7.16], [9.46, 9.93, 2.62], [9.57, 0.54, 3.78], [6.26, 5.98, 9.52], [9.74, 8.53, 5.24], [8.07, 6.2, 2.0], [10.93, 4.48, 4.79], [9.81, 4.38, 2.69], [9.47, 3.82, 10.31], [10.23, 6.41, 9.6], [7.43, 1.64, 3.84], [10.54, 10.64, 5.29], [6.14, 0.5, 11.17], [2.62, 9.39, 10.9], [6.48, 7.46, 11.41], [6.9, 6.22, 6.86], [4.25, 1.02, 6.74], [5.27, 1.75, 3.11], [9.0, 9.92, 7.08], [10.77, 2.86, 0.88], [1.44, 11.11, 9.59], [4.5, 2.93, 8.18], [8.86, 10.71, 0.29], [9.11, 3.06, 4.6], [9.3, 2.34, 8.55], [4.8, 8.22, 5.84]], "Hf": [[10.93, 1.12, 10.4], [8.1, 0.16, 9.35], [7.13, 11.24, 2.23], [5.88, 6.63, 4.03], [6.89, 3.05, 10.07], [8.57, 0.99, 6.24], [10.69, 5.48, 0.41], [8.62, 5.76, 4.82]], "Y": [[11.32, 8.78, 7.96], [8.19, 8.37, 9.45], [2.02, 3.5, 0.26], [2.11, 3.33, 6.28], [2.44, 6.65, 1.86], [1.34, 0.16, 6.43], [5.87, 3.38, 5.44], [10.76, 7.34, 2.94], [0.33, 1.99, 3.56], [5.52, 5.05, 0.89], [4.03, 5.86, 7.27], [1.73, 6.54, 9.86], [1.88, 0.29, 1.09], [11.31, 9.25, 0.06], [3.24, 9.47, 8.09], [10.87, 4.73, 7.61], [1.7, 8.58, 4.96], [6.24, 10.39, 7.14], [3.43, 3.8, 3.26]]}}, "density": {"method": "The volume that VASP's r²SCAN gave after the learned potential's quench.", "known_error": "Against 31 measured amorphous metals it was 3% high on average, and its root-mean-square error in a change was 9%.", "g_per_cm3": 8.06}}